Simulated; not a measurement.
{"title": "A matched pair for the selective deposition of HfO₂: HfCp₂Cl₂, with no inhibitor, on Co(0001) and on SiO₂", "precursor": "HfCp₂Cl₂ [dichlorobis(cyclopentadienyl)hafnium]", "series": ["Selective deposition: HfCp₂Cl₂ [dichlorobis(cyclopentadienyl)hafnium], with no inhibitor, on two surfaces. The first is each member in turn, and the second is amorphous SiO₂ with 4.1 OH per nm²", "Selective deposition: each precursor, with no inhibitor, on two surfaces. The first is bare Co(0001), and the second is amorphous SiO₂ with 4.1 OH per nm²"], "method": "Plane-wave PAW DFT, on periodic slabs. Learned potentials quenched any glass and proposed the poses and paths, and r²SCAN+rVV10 refined the lowest, so it gives the structures, bond lengths and charges. The other functionals' energies are single points on those structures, with hybrids only where the slab has a gap. A lower pose or path may exist, and only a few sorts of first reaction were searched.", "known_errors": "Such calculations failed our test of whether they predict a measured selectivity. A kinetic rule, which we fixed beforehand, turned their energies into a call of growth on one surface, on the other, or with no selectivity. It was right for 22 of 50 published cases (44%), where always saying “no selectivity” is right for 25. Of the 25 selective cases it got 6 and had 3 backwards, and it called 9 of the other 25 selective. Where all the functionals agreed it was right for 19 of 38. On 24 further cases it got 11, as does that same guess. This tests the slabs, the energies and that rule together, and says nothing of any one energy's accuracy. The simpler comparisons of rates that are given here weren't tested themselves, and neither they nor the methods' agreement should be read as a forecast of whether or where a film grows. Each surface is one small, ideal patch, which is taken to stay as it is. A rate is that of the most reactive site that was found, however scarce, so a face with few such sites can seem as reactive as one with many. Steps, grain boundaries, dirt, later reactions, the precursor's decomposition in the gas and the growth of nuclei are left out, so a ratio of first steps' rates isn't a film's selectivity. This method's transition states missed our check against measurements: r²SCAN+rVV10 put 18 of 19, mostly of small molecules on silicon and metals, lower against the gas than experiments do, and was off by 0.38 eV on average (76% of their mean size, or 3.7 decades in a rate at 250 °C), and rev-vdW-DF2 by 0.30 eV (59%). A second check judged r²SCAN+rVV10's mean errors by pass marks that we fixed beforehand. Its measurements are mostly of small molecules, and its desorptions mostly of weakly bound ones, near 200 K. The 55 free-energy barriers to desorption from metals were 22% off, mostly too high, which passes, but is no better than guessing one value for all (rev-vdW-DF2 was 30% off, mostly too low, and misses). Without Au and Ag r²SCAN+rVV10's error is 32%, which would miss. The 31 on bare oxides and graphite were 18% off, which passes (rev-vdW-DF2 was 29% off, and misses). The 20 prefactors of desorption were 1.5 decades off, mostly too high, which only just passes, but is no better than guessing one value for all. The 16 free-energy barriers to a first reaction on metals were 26% off, mostly too low, which misses (rev-vdW-DF2 was 26% off, mostly too low, and misses). The 14 free-energy barriers to a layer's decomposition on metals were 51% off, mostly too high, which misses, and is no better than guessing one value for all (rev-vdW-DF2 was 50% off, and misses). The worst was four times too high, in a perfect layer that left its fragments no free site, and 3 more layers gave no value. The 10 chances that a precursor reacts at a collision were 4.2 decades off, too high in 8, which misses, and is no better than guessing one value for all (rev-vdW-DF2 was 4.0 decades off, too high in 8, and misses). About half of those references are our estimates from the dose that saturates a face, whereas the calculation is for its best site. The 12 chances that H₂ or CH₄ reacts at a collision with a metal were 1.6 decades off, too high in 12, which passes (rev-vdW-DF2 was 1.0 decades off, too high in 10, and passes). The 43 full layers' densities were 27% off, which misses. On metals the outcome was right for 42 of 43 molecules that react on heating, and 18 of 27 that leave whole, which misses. Another 5 of its slowest cases hadn't ended. No rate was checked for a precursor of Mo, Ru or Hf, on a native oxide, or for any precursor on a layer. The SiO₂ slab isn't in its lowest form. The values here count from the slab as it was prepared, unless they say otherwise.", "definitions": "Energies are electronic ones, in eV, with no zero-point term. A binding energy, a top and a reaction energy count from the surface and the molecule apart, and are negative where they lie lower. A reaction's top is its highest saddle, or what stands in for one, and its products may lie higher still. Its barrier is that top above the whole molecule's bound state, as it's given. No barrier was searched between that state and the gas or a path's start, so the desorption barrier is taken as the binding's size. A reaction's values are those of the site where its path was followed, and its product may lie lower at another. A table of the fastest reaction's rates takes each method's own fastest at each temperature. A star marks what is bound to the surface, and ·H a molecule or ligand that has taken up a hydrogen.", "rates": {"about": "Rates are by transition-state theory, from each named method's energies on r²SCAN+rVV10's structures, with a value for each temperature. The spread is the range of the methods' logarithms. rev-vdW-DF2 and optB88-vdW are close kin, so their agreement shows little. Gases are ideal, with their translation, rigid rotation, symmetry number and spin. Calculated vibrations are r²SCAN+rVV10's harmonic ones, of the whole molecule and of the surface's light atoms that it engages. A small imaginary one counts as real, and any under 50 cm⁻¹ is raised to that. Estimated vibrations come from a rule of ours, which turns a gas's rigid motions into soft vibrations and is fitted to calculated ones, so their prefactors are only typical ones. On 919 calculated states, most of them outside that fit, it misses the free energy's thermal part by 12% on average (about 13-fold in a rate at 280 °C), and by far more with bulky ligands, so it's shifted to match a like calculated state where there is one. Every site is taken to cover 0.2 nm², to match the calculated one, to ignore its neighbours and to trap each molecule that strikes it while it's empty. Desorption follows from that by detailed balance. “At once” marks a constant over kT/h, about 10¹³ s⁻¹, where this theory fails and no spread is given. A reaction's rate is how fast an unreacted site is converted for good, if that were its only reaction. A product can fall back until its by-product leaves, or until a further step uses it up, which is assumed to take a second. Only the time that a site spends unreacted is counted, so a rate can exceed that step's. An H atom that splits off an arriving molecule on a metal is assumed not to return. The rate includes the wait for a molecule, so it can't exceed the collisions, and methods that all reach that limit may still differ on the barrier. Tunnelling, other conformers and a weakly bound molecule's free gliding are left out, so the spread isn't the whole error. These are single steps on an ideal face, and not rates of growth.", "celsius": [150, 250, 350], "pressures_Pa": {"precursor": 10}}, "surfaces": {"Co(0001)": {"is": "bare Co(0001)", "work_function_eV": {"r²SCAN+rVV10": 5.11}}, "SiO₂": {"is": "amorphous SiO₂ with 4.1 OH per nm²", "note": "This is one patch of 1.5 nm² of one glass, whose sites differ from each other and from other patches'. It has strained small rings, and hollows about 5 Å deep.", "its_form_here": "These are the values of another form of the surface, 0.02 eV below the prepared one in r²SCAN+rVV10, to which it relaxed once a molecule was taken off.", "slab's_band_edges_from_the_vacuum_eV": {"r²SCAN+rVV10": {"highest_filled": -7.93, "lowest_empty": -1.73}, "HSE06-D3(BJ)": {"highest_filled": -8.87, "lowest_empty": -1.55}}}}, "precursor_on_the_clean_surfaces": {"Co(0001)": {"cell": "0.84 nm², 64 atoms before the gas, 3×3 k-points and 510 eV", "doubts": ["Some of these results are doubtful; see the notes after them."], "whole_molecule": {"held_by": "4 bonds between its Hf and the face's Co, 5 bonds between its C and the face's Co and 4 bonds between its Cl and the face's Co", "shortest_distances_Å": {"its Hf to the face's Co": 2.49, "its C to the face's Co": 2.08, "its Cl to the face's Co": 2.38}, "its_most_stretched_bond": "Hf–C, by 94%", "bader_charge_of_the_bound_molecule_e": -0.73, "binding_energy_eV": {"r²SCAN+rVV10": -1.78, "rev-vdW-DF2": -1.71, "optB88-vdW": -1.59, "spread": "0.19 eV (11%)"}, "vibrations": "calculated", "desorption": {"log10_prefactor_per_second_at_250_C": 18.1, "log10_rate_constant_per_second": {"r²SCAN+rVV10": [-3.3, 0.8, 3.5], "rev-vdW-DF2": [-2.6, 1.4, 4.1], "optB88-vdW": [-1.1, 2.6, 5.1], "spread": [2.2, 1.8, 1.6]}}}, "fastest_reaction_by_r²SCAN+rVV10_at_250_C": {"equation": "HfCp₂Cl₂ → C₁₀H₉Cl₂Hf* + H*, by C–H scission", "doubts": ["Some of these results are doubtful; see the notes after them."], "sort": "scission of one of its C–H bonds", "lengths_at_its_top_Å": {"C–H, parting": 1.52}, "bader_charge_of_the_gas's_atoms_at_its_end_e": -1.04, "barrier_eV": {"r²SCAN+rVV10": 0.66, "rev-vdW-DF2": 0.9, "optB88-vdW": 0.86, "spread": "0.24 eV (36%)"}, "top_eV": {"r²SCAN+rVV10": -1.11, "rev-vdW-DF2": -0.82, "optB88-vdW": -0.73, "spread": "0.38 eV (34%)"}, "reaction_energy_eV": {"r²SCAN+rVV10": -2.08, "rev-vdW-DF2": -1.66, "optB88-vdW": -1.58, "spread": "0.50 eV (24%)"}, "vibrations": "calculated and estimated", "log10_prefactor_per_second_at_250_C": 12.0, "notes_on_the_results": {"doubts": ["By r²SCAN+rVV10 at 250 °C its H could return within a second, so its rate holds only if that H is carried off.", "Its reaction energy is that of a lower form of the product, to which no way was calculated."]}}, "log10_rate_of_the_fastest_reaction_per_site_per_second": {"r²SCAN+rVV10": [4.0, 4.1, 4.0], "rev-vdW-DF2": [2.3, 3.6, 4.0], "optB88-vdW": [2.5, 3.8, 3.9], "spread": [1.7, 0.5, 0.1]}, "other_reactions": [{"equation": "HfCp₂Cl₂ → Hf(C₅H₅)₂Cl* + Cl*", "doubts": ["Some of these results are doubtful; see the notes after them."], "r²SCAN+rVV10": {"top_eV": -1.66, "reaction_energy_eV": -2.0}, "notes_on_the_results": {"doubts": ["At 250 °C its product mostly falls back.", "On its path the molecule comes near its periodic image, so the values include that contact.", "Its reaction energy is that of a lower form of the product, to which no way was calculated."]}}], "notes_on_the_results": {"doubts": ["The bound molecule comes within 2.3 Å of its periodic image, so its energy includes that contact.", "The bound molecule has a bond far longer than in the gas (Hf–C, by 94%), so it's only loosely called whole. Its binding, and the barriers that count from it, are those of a molecule that has already opened or partly come apart."]}}, "SiO₂": {"cell": "1.45 nm², 101 atoms before the gas, 1×1 k-points and 540 eV", "whole_molecule": {"held_by": "1 hydrogen bond between its Cl and the face's H", "shortest_distances_Å": {"its Cl to the face's H": 2.09}, "bader_charge_of_the_bound_molecule_e": 0.07, "binding_energy_eV": {"r²SCAN+rVV10": -1.31, "rev-vdW-DF2": -1.22, "optB88-vdW": -1.56, "HSE06-D3(BJ)": -1.51, "ωB97M-V": -1.39, "spread": "0.34 eV (26%)"}, "vibrations": "calculated", "desorption": {"log10_prefactor_per_second_at_250_C": 18.4, "log10_rate_constant_per_second": {"r²SCAN+rVV10": [4.0, 6.7, 8.6], "rev-vdW-DF2": [5.1, 7.6, 9.3], "optB88-vdW": [1.0, 4.3, 6.6], "HSE06-D3(BJ)": [1.6, 4.8, 7.0], "ωB97M-V": [3.0, 6.0, 7.9], "spread": [4.1, 3.3, 2.7]}}}, "fastest_reaction_by_r²SCAN+rVV10_at_250_C": {"equation": "O–H* + HfCp₂Cl₂ → O–Hf(C₅H₅)₂Cl* + HCl", "sort": "exchange of its Cl with the face's O–H", "lengths_at_its_top_Å": {"O–H, parting": 1.08, "H–Cl, forming": 1.72, "Hf–O, forming": 2.19}, "barrier_eV": {"r²SCAN+rVV10": 0.87, "rev-vdW-DF2": 0.93, "optB88-vdW": 1.03, "HSE06-D3(BJ)": 1.04, "ωB97M-V": 0.96, "spread": "0.17 eV (20%)"}, "top_eV": {"r²SCAN+rVV10": -0.45, "rev-vdW-DF2": -0.29, "optB88-vdW": -0.53, "HSE06-D3(BJ)": -0.47, "ωB97M-V": -0.43, "spread": "0.24 eV (53%)"}, "reaction_energy_with_the_by_product_in_the_gas_eV": {"r²SCAN+rVV10": -0.23, "rev-vdW-DF2": -0.16, "optB88-vdW": -0.34, "HSE06-D3(BJ)": -0.26, "ωB97M-V": -0.26, "spread": "0.18 eV (78%)"}, "desorption_barrier_of_the_by_product_eV": {"r²SCAN+rVV10": 0.3, "rev-vdW-DF2": 0.26, "optB88-vdW": 0.33, "HSE06-D3(BJ)": 0.27, "ωB97M-V": 0.26, "spread": "0.07 eV (23%)"}, "vibrations": "calculated", "log10_prefactor_per_second_at_250_C": 11.3, "notes_on_the_results": {"doubts": ["A path with a saddle 0.41 eV lower was passed over, for its poorer product or its other stages."]}}, "log10_rate_of_the_fastest_reaction_per_site_per_second": {"r²SCAN+rVV10": [1.7, 1.1, 0.4], "rev-vdW-DF2": [0.2, -0.4, -0.9], "optB88-vdW": [0.0, 1.7, 1.1], "HSE06-D3(BJ)": [-0.2, 1.2, 0.5], "ωB97M-V": [0.8, 0.9, 0.3], "spread": [1.9, 2.1, 2.0]}, "other_reactions": [{"equation": "O–H* + HfCp₂Cl₂ → O–Hf(C₅H₅)Cl₂* + CpH", "r²SCAN+rVV10": {"top_eV": 0.07, "reaction_energy_with_the_by_product_in_the_gas_eV": -0.76}, "notes_on_the_results": {"doubts": ["A neighbouring proton served, and at the path's end its group hasn't got the reacting group's own in return."]}}]}}, "comparison": {"about": "These are calculated steps on ideal slabs, and no forecast of whether or where a film grows, even where the methods agree. A rule that we built on such steps called 22 of 50 published cases of selective deposition rightly (44%), where always saying “no selectivity” gets 25. What follows comes from the same states as the rates above. The precursor's uptake is how often an empty site gains it for at least a second. Where the bound molecule stays that long, every collision is assumed to count, less any that a calculated saddle before that state turns back. Otherwise it's the collisions times the chance of its likeliest reaction that leaves its central atom there. It has a range where a product can fall back or carry that atom off, or where the whole molecule, if it ignored its neighbours, would fill most sites but leaves within a second, as the further step that uses that state up takes a second or no time. Where r²SCAN+rVV10 has a by-product leave within that second, its calculated exit is the further step, and gives no range.", "log10_of_the_precursor's_uptake_on_Co(0001)_over_that_on_SiO₂": {"r²SCAN+rVV10": ["0.0 to 2.0", 3.0, 3.6], "rev-vdW-DF2": [3.9, 4.5, 4.9], "optB88-vdW": ["0.0 to 1.1", 2.2, 2.8], "spread": [3.9, 2.3, 2.1]}, "at_250_C": "By r²SCAN+rVV10, on Co(0001) the precursor is taken up by reacting (HfCp₂Cl₂ → C₁₀H₉Cl₂Hf* + H*, by C–H scission), at about 10^4 s⁻¹. On Co(0001) that holds only if the H that it loses doesn't return. On SiO₂ the precursor is taken up by reacting (O–H* + HfCp₂Cl₂ → O–Hf(C₅H₅)₂Cl* + HCl), at about 10^1 s⁻¹. On SiO₂ that reaction may have an easier way than the one that is given, so the rate may be too low. Its calculated uptake is at least tenfold faster on Co(0001) by all 3 methods. It's over 1 s⁻¹ on both by r²SCAN+rVV10 and optB88-vdW."}, "run_times": {"about": "Measured hours of all the calculations that this pair draws on, most of which other records share. A card is a GPU.", "programs": ["dft", "dft", "PET-MAD-S 1.6.0", "PET-OMat-S 1.0.0", "simple-dftd3 1.7"], "r²SCAN+rVV10": {"core_hours": 1114.87, "card_hours": 0.24}, "rev-vdW-DF2": {"core_hours": 22.06}, "optB88-vdW": {"core_hours": 21.71}, "HSE06-D3(BJ)": {"core_hours": 0.11, "card_hours": 0.05}, "ωB97M-V": {"core_hours": 0.3, "card_hours": 0.12}, "searches, and other runs": {"core_hours": 179.52, "card_hours": 0.09}}}